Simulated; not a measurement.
{"formula": "GaN", "crystal": "GaN", "space_group": "P6_3mc", "property": "how much a point defect lowers the lattice thermal conductivity", "of": {"defect": "Er on Ga's site", "site": "2b (0.3333, 0.6667, 0)", "charge": 0, "unpaired_electrons": 0, "guest's_distance_from_that_site_in_r²SCAN_Å": 0.05, "masses_amu": {"Er": 167.3, "Ga": 69.7}, "1e20_per_cm3_as_percent_of_the_atoms": 0.11}, "series": ["Defects on Ga's site in GaN, at a charge of 0, as scatterers of heat", "Er on Ga's site in GaN, at each charge, as a scatterer of heat", "Er on Ga's site in different crystals, at a charge of 0, as a scatterer of heat"], "method": {"programs": "VASP 6.6.1 for the forces, phono3py 4.13 for three-phonon scattering and the Boltzmann equation, FourPhonon 1.3 for four-phonon scattering, and our own scripts for the sum over the three lowest branches, isotope scattering (by Tamura's formula), relaxations, force constants and T-matrix", "steps": ["The defect's spin and starting structure were taken from a separate search of ours in VASP, among several structures. By that search's energies in r²SCAN, set against HSE06's band edges, this is its stable charge for Fermi levels from 0 to 3.21 eV above the valence-band top, in a gap of 3.21 eV.", "It was relaxed in r²SCAN in supercells of 72 and 192 sites, and from r²SCAN's structure in HSE06 and in PBEsol in 72, each at that method's own lattice constants. Since one k-point can distort a defect in the small supercell, r²SCAN relaxed it there with 3 symmetric ones, and the force that one alone then leaves was taken out of the other two methods' relaxations. Its distances and stretching constants are given for the large supercell in r²SCAN, and for the small one in the other two.", "In each of those, force constants were calculated for the guest and its first neighbours, and for any far-moved or spin-bearing atoms and their neighbours, by moves of ±0.02 Å, with symmetry used for equivalent atoms. In r²SCAN's small supercell that was done for the nearest 18 atoms, out to about the second neighbours, and every method takes the outer ones' part from there. HSE06 and PBEsol take the change from the small supercell to the large one from r²SCAN. Further out, to about 9 Å, the change in the force constants comes from the defect's strain and the pure crystal's third-order constants.", "Each phonon's rate of scattering is the T-matrix's, which holds to all orders for one defect in an endless crystal (after Mingo and others, 2010). It's averaged over the defect's orientations, multiplied by the concentration, and added to the phonon's other rates. A rate that is given for a frequency is a weighted mean over the phonons within about 12% of it, each scaled to it as the fourth power (or within about 20% and as the square, for the pure crystal's). So near a sharp resonance it can be far from the rate at that very frequency. Mass and bonds interfere, so their separate parts don't add up to the whole. A resonance here is a frequency at which one scattering channel's phase shift rises through an odd multiple of π/2, where that channel scatters as strongly as it can. It may be sharp or very broad, and is counted only if the shift goes on by at least 0.1π before it falls back. The shifts are found with the crystal's spectrum smoothed over about 0.2% of its highest frequency, so a resonance that needs a sharper feature of that spectrum, such as a flat band's edge, isn't counted. In 200 tests on coarser grids of frequencies and wavevectors, 96% gave the same result within 3%. In the others the lowest resonance moved by up to 60%, or was found on only one grid.", "The pure crystal was relaxed in each method, at 0 K and with no thermal expansion. HSE06's was relaxed in r²SCAN with the hybrid's change in the forces and stress added, as found in a supercell of 72 atoms.", "Its harmonic force constants come from moving each atom by ±0.02 Å, in r²SCAN in a supercell of 192 atoms. HSE06's and PBEsol's are those, plus the method's own difference from r²SCAN in 72 atoms. Each supercell has one k-point, away from Γ, and a cutoff of 420 eV. The dipoles' long-range part has VASP's Born charges in PBEsol, and the electronic permittivity in r²SCAN from our DFT code. It's multiplied by 1.05 in HSE06 and 0.91 in PBEsol, as fitted to their distant force constants.", "Its third- and fourth-order constants were fitted to the forces in small, randomly shaken supercells, in r²SCAN and in PBEsol. HSE06 has no fit of its own. It takes r²SCAN's, with the third order multiplied by 0.99, the ratio of the two methods' cubic forces in one shaken supercell.", "The conductivity is the lattice's alone, with three-phonon, four-phonon and natural isotope scattering, and is a mean over directions unless one is named. Relaxation times were summed over a mesh of 10,935 wavevectors, except in the three lowest branches, which our own script summed over 6,000 distinct ones that crowd towards Γ. There the three- and four-phonon rates are interpolated, with the three-phonon ones near Γ calculated on meshes two and four times as fine. For longer waves than were calculated, both are taken to fall as the square of the frequency. What the full solution of the Boltzmann equation adds to the relaxation times' result was taken from a mesh of 2,025 wavevectors, and the tunnelling between branches was added."], "known_error": "This method missed our pass mark against measurements at 300 K. For 11 impurities that give few free carriers, r²SCAN's added thermal resistivity is typically off by a factor of 1.6, either way, where the mark was 1.5. The worst three are off by 2.5 to 3, and the conductivity itself typically by 22%. Of 21 pairs of their samples that differ clearly, 15 are in the right order. A twelfth impurity gave no result. The change in the force constants is cut off beyond the nearest atoms, in every method alike. Against r²SCAN's own forces for a frozen sound wave, on ten dopants, that put the bonds' part of the scattering off by about 10% in the middle of the acoustic band, and by a typical factor of 1.5 (2.7 at worst) at the lowest frequencies tested, either way. Against published calculations of 12 defects, r²SCAN's added resistivity is within 40% for nine. For three shallow dopants it's about two to four times smaller than theirs, which we haven't explained."}, "results": {"r²SCAN": {"mean_conductivity_at_300_K_W_per_m_K": {"pure": 236, "1e17 per cm³": 235, "1e18 per cm³": 227, "1e19 per cm³": 185, "1e20 per cm³": 96.3, "1e21 per cm³": 30.4}, "defects_per_cm3_that_lower_it_by": {"a tenth": 3e+18, "half": 5.9e+19}, "with_1e20_defects_per_cm3": {"fall_at_300_K_percent": 59, "added_thermal_resistivity_at_300_K_m_K_per_kW": 6.2, "conductivity_at_300_K_with_part_of_the_scattering_W_per_m_K": {"the change of mass alone": 120, "the change of the bonds alone": 138}, "other_conductivities_W_per_m_K": {"across c, at 300 K": {"pure": 234, "with_defects": 95.8}, "along c, at 300 K": {"pure": 241, "with_defects": 97.2}, "at 200 K": {"pure": 388, "with_defects": 126}, "at 400 K": {"pure": 169, "with_defects": 79.4}, "at 600 K": {"pure": 106, "with_defects": 59.3}, "with boundaries that limit free paths to 20 nm, at 300 K": {"pure": 21.3, "with_defects": 16.9}, "with boundaries that limit free paths to 100 nm, at 300 K": {"pure": 61.5, "with_defects": 36.5}, "with boundaries that limit free paths to 1000 nm, at 300 K": {"pure": 147, "with_defects": 61.2}}, "below_which_half_of_the_heat_is_carried_by_relaxation_times_at_300_K": {"frequency_THz": {"pure": 3.5}, "free_path_nm": {"pure": 350}}, "mean_scattering_rates_of_phonons_at_300_K_per_ns": {"1 THz": {"by_the_defects": 0.29, "by_their_mass_alone": 0.099, "by_their_bonds_alone": 0.14, "in_the_pure_crystal": 1.3}, "1.5 THz": {"by_the_defects": 2.2, "by_their_mass_alone": 0.6, "by_their_bonds_alone": 0.79, "in_the_pure_crystal": 2.2}, "2 THz": {"by_the_defects": 15, "by_their_mass_alone": 2.6, "by_their_bonds_alone": 2.9, "in_the_pure_crystal": 3.9}, "3 THz": {"by_the_defects": 220, "by_their_mass_alone": 41, "by_their_bonds_alone": 31, "in_the_pure_crystal": 12}, "4 THz": {"by_the_defects": 61, "by_their_mass_alone": 87, "by_their_bonds_alone": 79, "in_the_pure_crystal": 30}, "6 THz": {"by_the_defects": 38, "by_their_mass_alone": 30, "by_their_bonds_alone": 19, "in_the_pure_crystal": 27}}}, "lowest_resonance": {"frequency_THz": 2.6}, "the_guest's_neighbours": [{"to": "3 N", "distance_Å": 2.15, "stretching_constant_eV_per_Å2": 11.7}, {"to": "1 N", "distance_Å": 2.17, "stretching_constant_eV_per_Å2": 10.3}], "Ga's_neighbours_in_the_pure_crystal": [{"to": "4 N", "distance_Å": 1.95, "stretching_constant_eV_per_Å2": 8.2}], "principal_stiffnesses_against_moving_that_atom_alone_eV_per_Å2": {"Er": [19.6, 23.1, 23.1], "Ga in the pure crystal": [18.7, 19.2, 19.2]}}, "HSE06": {"mean_conductivity_at_300_K_W_per_m_K": {"pure": 234, "1e17 per cm³": 233, "1e18 per cm³": 225, "1e19 per cm³": 184, "1e20 per cm³": 97.5, "1e21 per cm³": 31.7}, "defects_per_cm3_that_lower_it_by": {"a tenth": 3e+18, "half": 6.2e+19}, "with_1e20_defects_per_cm3": {"fall_at_300_K_percent": 58, "added_thermal_resistivity_at_300_K_m_K_per_kW": 6.0, "conductivity_at_300_K_with_part_of_the_scattering_W_per_m_K": {"the change of mass alone": 122, "the change of the bonds alone": 138}, "other_conductivities_W_per_m_K": {"across c, at 300 K": {"pure": 235, "with_defects": 97.9}, "along c, at 300 K": {"pure": 234, "with_defects": 96.7}, "at 200 K": {"pure": 390, "with_defects": 129}, "at 400 K": {"pure": 167, "with_defects": 79.8}, "at 600 K": {"pure": 104, "with_defects": 59.0}, "with boundaries that limit free paths to 20 nm, at 300 K": {"pure": 21.5, "with_defects": 17.0}, "with boundaries that limit free paths to 100 nm, at 300 K": {"pure": 60.9, "with_defects": 36.3}, "with boundaries that limit free paths to 1000 nm, at 300 K": {"pure": 144, "with_defects": 60.4}}, "below_which_half_of_the_heat_is_carried_by_relaxation_times_at_300_K": {"frequency_THz": {"pure": 3.4}, "free_path_nm": {"pure": 370}}, "mean_scattering_rates_of_phonons_at_300_K_per_ns": {"1 THz": {"by_the_defects": 0.28, "by_their_mass_alone": 0.095, "by_their_bonds_alone": 0.14, "in_the_pure_crystal": 1.2}, "1.5 THz": {"by_the_defects": 2.1, "by_their_mass_alone": 0.57, "by_their_bonds_alone": 0.79, "in_the_pure_crystal": 2.1}, "2 THz": {"by_the_defects": 14, "by_their_mass_alone": 2.4, "by_their_bonds_alone": 2.9, "in_the_pure_crystal": 3.9}, "3 THz": {"by_the_defects": 220, "by_their_mass_alone": 37, "by_their_bonds_alone": 30, "in_the_pure_crystal": 12}, "4 THz": {"by_the_defects": 65, "by_their_mass_alone": 96, "by_their_bonds_alone": 82, "in_the_pure_crystal": 30}, "6 THz": {"by_the_defects": 39, "by_their_mass_alone": 32, "by_their_bonds_alone": 20, "in_the_pure_crystal": 29}}}, "lowest_resonance": {"frequency_THz": 2.7}, "the_guest's_neighbours": [{"to": "3 N", "distance_Å": 2.14, "stretching_constant_eV_per_Å2": 12.4}, {"to": "1 N", "distance_Å": 2.17, "stretching_constant_eV_per_Å2": 10.5}], "Ga's_neighbours_in_the_pure_crystal": [{"to": "3 N", "distance_Å": 1.94, "stretching_constant_eV_per_Å2": 8.1}, {"to": "1 N", "distance_Å": 1.95, "stretching_constant_eV_per_Å2": 7.6}], "principal_stiffnesses_against_moving_that_atom_alone_eV_per_Å2": {"Er": [19.8, 23.7, 23.7], "Ga in the pure crystal": [18.4, 19.4, 19.4]}}, "PBEsol": {"mean_conductivity_at_300_K_W_per_m_K": {"pure": 221, "1e17 per cm³": 220, "1e18 per cm³": 212, "1e19 per cm³": 174, "1e20 per cm³": 92.5, "1e21 per cm³": 29.7}, "defects_per_cm3_that_lower_it_by": {"a tenth": 3.2e+18, "half": 6.3e+19}, "with_1e20_defects_per_cm3": {"fall_at_300_K_percent": 58, "added_thermal_resistivity_at_300_K_m_K_per_kW": 6.3, "conductivity_at_300_K_with_part_of_the_scattering_W_per_m_K": {"the change of mass alone": 115, "the change of the bonds alone": 131}, "other_conductivities_W_per_m_K": {"across c, at 300 K": {"pure": 220, "with_defects": 92.3}, "along c, at 300 K": {"pure": 223, "with_defects": 92.9}, "at 200 K": {"pure": 367, "with_defects": 122}, "at 400 K": {"pure": 157, "with_defects": 75.8}, "at 600 K": {"pure": 97.0, "with_defects": 55.8}, "with boundaries that limit free paths to 20 nm, at 300 K": {"pure": 20.6, "with_defects": 16.4}, "with boundaries that limit free paths to 100 nm, at 300 K": {"pure": 58.6, "with_defects": 35.2}, "with boundaries that limit free paths to 1000 nm, at 300 K": {"pure": 138, "with_defects": 58.8}}, "below_which_half_of_the_heat_is_carried_by_relaxation_times_at_300_K": {"frequency_THz": {"pure": 3.4}, "free_path_nm": {"pure": 350}}, "mean_scattering_rates_of_phonons_at_300_K_per_ns": {"1 THz": {"by_the_defects": 0.32, "by_their_mass_alone": 0.11, "by_their_bonds_alone": 0.16, "in_the_pure_crystal": 1.3}, "1.5 THz": {"by_the_defects": 2.5, "by_their_mass_alone": 0.66, "by_their_bonds_alone": 0.89, "in_the_pure_crystal": 2.4}, "2 THz": {"by_the_defects": 20, "by_their_mass_alone": 2.9, "by_their_bonds_alone": 3.4, "in_the_pure_crystal": 4.1}, "3 THz": {"by_the_defects": 190, "by_their_mass_alone": 51, "by_their_bonds_alone": 39, "in_the_pure_crystal": 13}, "4 THz": {"by_the_defects": 54, "by_their_mass_alone": 69, "by_their_bonds_alone": 68, "in_the_pure_crystal": 33}, "6 THz": {"by_the_defects": 36, "by_their_mass_alone": 29, "by_their_bonds_alone": 16, "in_the_pure_crystal": 29}}}, "lowest_resonance": {"frequency_THz": 2.5}, "the_guest's_neighbours": [{"to": "3 N", "distance_Å": 2.14, "stretching_constant_eV_per_Å2": 12.1}, {"to": "1 N", "distance_Å": 2.17, "stretching_constant_eV_per_Å2": 10.5}], "Ga's_neighbours_in_the_pure_crystal": [{"to": "4 N", "distance_Å": 1.95, "stretching_constant_eV_per_Å2": 7.9}], "principal_stiffnesses_against_moving_that_atom_alone_eV_per_Å2": {"Er": [19.3, 22.7, 22.7], "Ga in the pure crystal": [17.7, 18.4, 18.4]}}}, "agreement": "At 300 K, 1e20 of these defects per cm³ lower the mean conductivity by 59% in r²SCAN, 58% in HSE06 and 58% in PBEsol. So the methods agree closely on the added resistivity, whose largest value is 1.05 times the smallest. Beside that of the Ga that it replaces, the guest's mean stiffness is 15% higher in r²SCAN, 18% higher in HSE06 and 19% higher in PBEsol. In every method the changes of mass and of the bonds scatter about equally. The lowest resonance is at 2.6 THz in r²SCAN, 2.7 THz in HSE06 and 2.5 THz in PBEsol.", "structure": {"host": {"cell_in_Å": {"r²SCAN": {"a": 3.189, "c": 5.193}, "HSE06": {"a": 3.184, "c": 5.18}, "PBEsol": {"a": 3.181, "c": 5.182}}, "sites_in_r²SCAN": [["Ga", "2b", 0.3333, 0.6667, 0.0], ["N", "2b", 0.3333, 0.6667, 0.3768]], "starting_structure": "a calculated one from the Materials Project"}, "the_guest's_place_in_r²SCAN_as_fractions_of_the_cell": [0.332, 0.666, 0.991], "nearby_atoms_in_r²SCAN_in_Å_from_the_guest_with_x_along_a_and_y_in_the_plane_of_a_and_b": [["Er", 0.0, 0.0, 0.0], ["N", 1.78, -1.02, -0.66], ["N", -1.77, -1.02, -0.66], ["N", 0.0, 2.05, -0.66], ["N", 0.0, 0.0, 2.17], ["N", 0.0, 0.0, -3.13], ["Ga", 1.64, -0.95, -2.58], ["Ga", 0.0, 1.9, -2.58], ["Ga", -1.64, -0.95, -2.58], ["Ga", -1.61, 2.82, 0.04], ["Ga", 1.64, -2.8, 0.04], ["Ga", -3.24, -0.01, 0.04], ["Ga", -1.63, -2.8, 0.04], ["Ga", 3.25, -0.01, 0.04], ["Ga", 1.61, 2.82, 0.04], ["Ga", 1.61, -0.93, 2.69], ["Ga", 0.0, 1.86, 2.69], ["Ga", -1.61, -0.93, 2.69]]}, "notes": {"on all the methods": ["These values are for this defect alone, spread at random, with no clusters or precipitates. The higher concentrations may be far more than the crystal can dissolve.", "The 4f electrons of Er are held in the core, as many as Er³⁺ has.", "Spin–orbit coupling is left out.", "In r²SCAN, the added resistivity at 1e20 per cm³ changes by 1.7% without the finest mesh of wavevectors, by relaxation times, and by 2.3% if the second neighbours' own force constants come from the strain alone.", "In the small supercell, one k-point leaves a force of up to 0.13 eV/Å in r²SCAN on the structure that was relaxed with several. So the defect feels its periodic images strongly there, and the other methods' differences from r²SCAN are less sure.", "The pure crystal's own force constants and scattering rates were calculated once beforehand, in 599 core-hours, which the runs below leave out."]}, "run_times": ["r²SCAN relaxation in VASP, 2 runs (72 to 192 atoms): 1,409 to 2,281 s each on 32 vCPUs (AMD EPYC).", "r²SCAN relaxation in VASP (72 atoms): 187 s on 16 vCPUs (AMD EPYC).", "r²SCAN force constants in VASP, 2 runs (72 atoms): 1,614 to 2,002 s each on 16 vCPUs (AMD EPYC).", "the change in the force constants, and the supercell's stability, 4 runs: 1 to 2 s each on 4 vCPUs (AMD EPYC, Intel Xeon).", "r²SCAN force constants in VASP, 3 runs (192 atoms): 2,691 to 5,907 s each on 32 vCPUs (AMD EPYC, Intel Xeon).", "the T-matrix, and the Boltzmann equation in phono3py, 3 runs: 228 to 262 s each on 16 vCPUs (AMD EPYC).", "the scattering's phase shifts, for any resonances, 3 runs: 58 to 69 s each on 16 vCPUs (AMD EPYC, Intel Xeon).", "HSE06 relaxation in VASP (72 atoms): 544 s on 32 vCPUs (Intel Xeon).", "HSE06 force constants in VASP, 3 runs (72 atoms): 1,376 to 1,823 s each on 32 vCPUs (AMD EPYC, Intel Xeon).", "PBEsol relaxation in VASP (72 atoms): 141 s on 16 vCPUs (AMD EPYC).", "PBEsol force constants in VASP (72 atoms): 547 s on 16 vCPUs (Intel Xeon)."]}